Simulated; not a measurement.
{"series": "elimination from an adsorbed fragment, as the site's atoms change (reaction: SiH₂Cl* → SiH* + HCl(g); crystal: Si; face: (001)-2×1; cover of the other sites: H; site: the two atoms of one dimer)", "what_changes": "the site's atoms", "about": "These values are gathered from the members' own records, and the series may have further members that aren't given here. A pair of members is compared in the methods that have both. The methods disagree on it if two put it in opposite orders, each by more than any stated margin, and it's otherwise too close to tell if one is within that margin. Signs are counted likewise. A percentage is null where the mean size is within the margin. Agreement between methods doesn't show that they're right.", "quantities": [{"quantity": "the barrier from the lowest earlier minimum on the surface to the saddle, in eV", "methods_and_checks": ["Plane-wave PAW DFT on slabs in the DFT code, with no zero-point terms. A learned potential proposed the structures, r²SCAN+rVV10 converged them, and any other method is a single point on those. This sort of step hasn't been checked against measurements. Where 17 of our saddles' energies from the gas were set against experiments, mostly for small molecules on silicon and metals, r²SCAN+rVV10 was off by 0.38 eV on average (70% of their mean size), and too low in 16. On the same structures the error was 0.30 eV (55%) in rev-vdW-DF2, 0.28 eV (51%) in RPBE. RPBE has no dispersion term, so can put a state that dispersion binds, as it does a large adsorbed molecule, far too high. The methods' agreement is therefore also counted without it. A value “on a cluster” is a hybrid's on the slab, corrected to the named method on a cluster that is cut from it, and so isn't independent of that hybrid's."], "members": [{"member": "at the two atoms of one dimer (Ge–SiH₂Cl and Ge–H)", "r²SCAN+rVV10": 2.94, "CCSD(T) on a cluster": 3.2, "HSE06-D3(BJ)": 2.95, "rev-vdW-DF2": 2.69, "RPBE": 2.75, "ωB97M-V": 3.19}, {"member": "at the two atoms of one dimer (Si–SiH₂Cl and Si–H)", "r²SCAN+rVV10": 2.9, "CCSD(T) on a cluster": 3.17, "HSE06-D3(BJ)": 2.91, "rev-vdW-DF2": 2.66, "RPBE": 2.75, "ωB97M-V": 3.16}], "agreement": {"margin": 0.03, "all methods but CCSD(T) on a cluster and RPBE": {"on_each_member's_sign": {"agree": 2, "disagree": 0}, "on_each_pair's_order": {"agree": 0, "disagree": 0, "too_close_to_tell": 1}}, "all methods": {"on_each_member's_sign": {"agree": 2, "disagree": 0}, "on_each_pair's_order": {"agree": 0, "disagree": 0, "too_close_to_tell": 1}}, "HSE06-D3(BJ) against r²SCAN+rVV10": {"on_each_member's_sign": {"agree": 2, "disagree": 0}, "on_each_pair's_order": {"agree": 1, "disagree": 0}, "mean_difference": 0.01, "mean_absolute_difference_as_percent_of_the_mean_size": 0.3, "mean_absolute_difference_in_changes_between_members_as_percent_of_their_mean_size": 0.0}, "rev-vdW-DF2 against r²SCAN+rVV10": {"on_each_member's_sign": {"agree": 2, "disagree": 0}, "on_each_pair's_order": {"agree": 0, "disagree": 0, "too_close_to_tell": 1}, "mean_difference": -0.245, "mean_absolute_difference_as_percent_of_the_mean_size": 8.4, "mean_absolute_difference_in_changes_between_members_as_percent_of_their_mean_size": 25.0}, "ωB97M-V against r²SCAN+rVV10": {"on_each_member's_sign": {"agree": 2, "disagree": 0}, "on_each_pair's_order": {"agree": 0, "disagree": 0, "too_close_to_tell": 1}, "mean_difference": 0.255, "mean_absolute_difference_as_percent_of_the_mean_size": 8.7, "mean_absolute_difference_in_changes_between_members_as_percent_of_their_mean_size": 25.0}, "CCSD(T) on a cluster against r²SCAN+rVV10": {"on_each_member's_sign": {"agree": 2, "disagree": 0}, "on_each_pair's_order": {"agree": 0, "disagree": 0, "too_close_to_tell": 1}, "mean_difference": 0.265, "mean_absolute_difference_as_percent_of_the_mean_size": 9.1, "mean_absolute_difference_in_changes_between_members_as_percent_of_their_mean_size": 25.0}, "RPBE against r²SCAN+rVV10": {"on_each_member's_sign": {"agree": 2, "disagree": 0}, "on_each_pair's_order": {"agree": 0, "disagree": 0, "too_close_to_tell": 1}, "mean_difference": -0.17, "mean_absolute_difference_as_percent_of_the_mean_size": 5.8, "mean_absolute_difference_in_changes_between_members_as_percent_of_their_mean_size": 100.0}}}, {"quantity": "the largest rise on the whole way from the reactants to the products, any desorption included, in eV", "methods_and_checks": ["Plane-wave PAW DFT on slabs in the DFT code, with no zero-point terms. A learned potential proposed the structures, r²SCAN+rVV10 converged them, and any other method is a single point on those. This sort of step hasn't been checked against measurements. Where 17 of our saddles' energies from the gas were set against experiments, mostly for small molecules on silicon and metals, r²SCAN+rVV10 was off by 0.38 eV on average (70% of their mean size), and too low in 16. On the same structures the error was 0.30 eV (55%) in rev-vdW-DF2, 0.28 eV (51%) in RPBE. RPBE has no dispersion term, so can put a state that dispersion binds, as it does a large adsorbed molecule, far too high. The methods' agreement is therefore also counted without it. A value “on a cluster” is a hybrid's on the slab, corrected to the named method on a cluster that is cut from it, and so isn't independent of that hybrid's."], "members": [{"member": "at the two atoms of one dimer (Ge–SiH₂Cl and Ge–H)", "r²SCAN+rVV10": 2.94, "CCSD(T) on a cluster": 3.2, "HSE06-D3(BJ)": 2.95, "rev-vdW-DF2": 2.69, "RPBE": 2.75, "ωB97M-V": 3.19}, {"member": "at the two atoms of one dimer (Si–SiH₂Cl and Si–H)", "r²SCAN+rVV10": 2.9, "CCSD(T) on a cluster": 3.17, "HSE06-D3(BJ)": 2.91, "rev-vdW-DF2": 2.66, "RPBE": 2.75, "ωB97M-V": 3.16}], "agreement": {"margin": 0.03, "all methods but CCSD(T) on a cluster and RPBE": {"on_each_member's_sign": {"agree": 2, "disagree": 0}, "on_each_pair's_order": {"agree": 0, "disagree": 0, "too_close_to_tell": 1}}, "all methods": {"on_each_member's_sign": {"agree": 2, "disagree": 0}, "on_each_pair's_order": {"agree": 0, "disagree": 0, "too_close_to_tell": 1}}, "HSE06-D3(BJ) against r²SCAN+rVV10": {"on_each_member's_sign": {"agree": 2, "disagree": 0}, "on_each_pair's_order": {"agree": 1, "disagree": 0}, "mean_difference": 0.01, "mean_absolute_difference_as_percent_of_the_mean_size": 0.3, "mean_absolute_difference_in_changes_between_members_as_percent_of_their_mean_size": 0.0}, "rev-vdW-DF2 against r²SCAN+rVV10": {"on_each_member's_sign": {"agree": 2, "disagree": 0}, "on_each_pair's_order": {"agree": 0, "disagree": 0, "too_close_to_tell": 1}, "mean_difference": -0.245, "mean_absolute_difference_as_percent_of_the_mean_size": 8.4, "mean_absolute_difference_in_changes_between_members_as_percent_of_their_mean_size": 25.0}, "ωB97M-V against r²SCAN+rVV10": {"on_each_member's_sign": {"agree": 2, "disagree": 0}, "on_each_pair's_order": {"agree": 0, "disagree": 0, "too_close_to_tell": 1}, "mean_difference": 0.255, "mean_absolute_difference_as_percent_of_the_mean_size": 8.7, "mean_absolute_difference_in_changes_between_members_as_percent_of_their_mean_size": 25.0}, "CCSD(T) on a cluster against r²SCAN+rVV10": {"on_each_member's_sign": {"agree": 2, "disagree": 0}, "on_each_pair's_order": {"agree": 0, "disagree": 0, "too_close_to_tell": 1}, "mean_difference": 0.265, "mean_absolute_difference_as_percent_of_the_mean_size": 9.1, "mean_absolute_difference_in_changes_between_members_as_percent_of_their_mean_size": 25.0}, "RPBE against r²SCAN+rVV10": {"on_each_member's_sign": {"agree": 2, "disagree": 0}, "on_each_pair's_order": {"agree": 0, "disagree": 0, "too_close_to_tell": 1}, "mean_difference": -0.17, "mean_absolute_difference_as_percent_of_the_mean_size": 5.8, "mean_absolute_difference_in_changes_between_members_as_percent_of_their_mean_size": 100.0}}}, {"quantity": "the reaction energy, in eV", "methods_and_checks": ["Plane-wave PAW DFT on slabs in the DFT code, with no zero-point terms. A learned potential proposed the structures, r²SCAN+rVV10 converged them, and any other method is a single point on those. This sort of step hasn't been checked against measurements. Where 17 of our saddles' energies from the gas were set against experiments, mostly for small molecules on silicon and metals, r²SCAN+rVV10 was off by 0.38 eV on average (70% of their mean size), and too low in 16. On the same structures the error was 0.30 eV (55%) in rev-vdW-DF2, 0.28 eV (51%) in RPBE. RPBE has no dispersion term, so can put a state that dispersion binds, as it does a large adsorbed molecule, far too high. The methods' agreement is therefore also counted without it. A value “on a cluster” is a hybrid's on the slab, corrected to the named method on a cluster that is cut from it, and so isn't independent of that hybrid's."], "members": [{"member": "at the two atoms of one dimer (Ge–SiH₂Cl and Ge–H)", "r²SCAN+rVV10": 2.83, "CCSD(T) on a cluster": 2.85, "HSE06-D3(BJ)": 2.74, "rev-vdW-DF2": 2.57, "RPBE": 2.48, "ωB97M-V": 2.84}, {"member": "at the two atoms of one dimer (Si–SiH₂Cl and Si–H)", "r²SCAN+rVV10": 2.86, "CCSD(T) on a cluster": 2.88, "HSE06-D3(BJ)": 2.78, "rev-vdW-DF2": 2.63, "RPBE": 2.53, "ωB97M-V": 2.85}], "agreement": {"margin": 0.03, "all methods but CCSD(T) on a cluster and RPBE": {"on_each_member's_sign": {"agree": 2, "disagree": 0}, "on_each_pair's_order": {"agree": 0, "disagree": 0, "too_close_to_tell": 1}}, "all methods": {"on_each_member's_sign": {"agree": 2, "disagree": 0}, "on_each_pair's_order": {"agree": 0, "disagree": 0, "too_close_to_tell": 1}}, "HSE06-D3(BJ) against r²SCAN+rVV10": {"on_each_member's_sign": {"agree": 2, "disagree": 0}, "on_each_pair's_order": {"agree": 0, "disagree": 0, "too_close_to_tell": 1}, "mean_difference": -0.085, "mean_absolute_difference_as_percent_of_the_mean_size": 3.0, "mean_absolute_difference_in_changes_between_members_as_percent_of_their_mean_size": null}, "rev-vdW-DF2 against r²SCAN+rVV10": {"on_each_member's_sign": {"agree": 2, "disagree": 0}, "on_each_pair's_order": {"agree": 0, "disagree": 0, "too_close_to_tell": 1}, "mean_difference": -0.245, "mean_absolute_difference_as_percent_of_the_mean_size": 8.6, "mean_absolute_difference_in_changes_between_members_as_percent_of_their_mean_size": null}, "ωB97M-V against r²SCAN+rVV10": {"on_each_member's_sign": {"agree": 2, "disagree": 0}, "on_each_pair's_order": {"agree": 0, "disagree": 0, "too_close_to_tell": 1}, "mean_difference": 0.0, "mean_absolute_difference_as_percent_of_the_mean_size": 0.4, "mean_absolute_difference_in_changes_between_members_as_percent_of_their_mean_size": null}, "CCSD(T) on a cluster against r²SCAN+rVV10": {"on_each_member's_sign": {"agree": 2, "disagree": 0}, "on_each_pair's_order": {"agree": 0, "disagree": 0, "too_close_to_tell": 1}, "mean_difference": 0.02, "mean_absolute_difference_as_percent_of_the_mean_size": 0.7, "mean_absolute_difference_in_changes_between_members_as_percent_of_their_mean_size": null}, "RPBE against r²SCAN+rVV10": {"on_each_member's_sign": {"agree": 2, "disagree": 0}, "on_each_pair's_order": {"agree": 0, "disagree": 0, "too_close_to_tell": 1}, "mean_difference": -0.34, "mean_absolute_difference_as_percent_of_the_mean_size": 12.0, "mean_absolute_difference_in_changes_between_members_as_percent_of_their_mean_size": null}}}]}